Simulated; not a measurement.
{"formula": "Li2SrSbH", "space_group": "Cmcm", "property": "effective masses", "method": {"name": "r²SCAN without spin–orbit coupling or phonons, as the bare bands' conductivity masses, averaged over each edge's carriers at 300 K", "program": "The DFT code and BoltzTraP2 26.3.1", "known_error": "In our tests against HSE06 with spin–orbit coupling, r²SCAN's mean masses were 8% off for the electrons of 12 semiconductors and 13% off for the holes of nine, which were mostly too light."}, "notes": ["A carrier's mass is the harmonic mean over directions.", "The distance to the next band is the least at one k-point, among the states within 0.1 eV of the edge.", "Spin–orbit coupling on its heavy atoms can change the masses markedly.", "Coordinates of k are in the reciprocal axes of the conventional cell.", "The remaining notes are on the crystal's structure and ground state.", "The gap in r²SCAN is typically 20 to 30% too narrow, by our tests.", "With spin–orbit coupling a gap in r²SCAN is usually too narrow, so it needn't be nearer the real one than the gap without."], "caution": "Some of these results are doubtful; see the notes after them.", "values": {"electron_mass_mₑ": 0.6, "electron_masses_by_direction_mₑ": {"along c": 0.5, "along a": 0.61, "along b": 0.74}, "electron_density_of_states_mass_mₑ": 1.8, "effective_density_of_conduction_states_at_300_K_per_cm3": 6e+19, "conduction_bottom_at": "near k = (0.3, 0.02, 0.41)", "distance_to_the_next_conduction_band_eV": 0.0, "hole_mass_mₑ": 0.35, "hole_masses_by_direction_mₑ": {"along c": 0.2, "along a": 0.3, "along b": 5.4}, "hole_density_of_states_mass_mₑ": 0.7, "effective_density_of_valence_states_at_300_K_per_cm3": 1.5e+19, "valence_top_at": "zone-boundary point k = (0, 1, 0)", "distance_to_the_next_valence_band_eV": 0.15}, "structure": {"cell": {"a": 4.578, "b": 11.621, "c": 7.536}, "sites": [["Li", "8f", 0, 0.1547, 0.0603], ["Sr", "4c", 0, 0.426, 0.25], ["Sb", "4c", 0, 0.7086, 0.25], ["H", "4a", 0, 0, 0]], "relaxed_in": "r²SCAN", "starting_structure": "a calculated one from the Alexandria database"}, "ground_state": {"method": "r²SCAN", "program": "dft", "energy_above_hull_meV_per_atom": 70, "magnetic_order": "none"}, "notes_on_the_results": {"notes": ["HSE06 puts the conduction bottom near k = (0.38, 0, 0), so the electrons' masses may differ from these."]}, "run_times": {"this_property": ["r²SCAN single point with band energies, 2 runs (10 atoms, 48 k-points): 5 s (bands at 1 k-point) and 12 s (bands at 60 k-points) on 4 vCPUs (Intel Xeon).", "r²SCAN single point with band energies, 5 runs (10 atoms, 48 k-points): from 8 s (bands at 253 k-points) to 12 s (bands at 320 k-points) on 16 vCPUs (Intel Xeon), summing to 53 s.", "BoltzTraP2, band interpolation and Boltzmann transport (10 atoms, 4 bands, 801 irreducible k-points): 41 s on 4 vCPUs (AMD EPYC).", "Together these used 18 vCPU-minutes."]}}